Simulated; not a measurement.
{"formula": "Y6SiS5", "space_group": "C2/m", "property": "band gap", "method": {"name": "HSE06, without phonons or spin–orbit coupling", "program": "dft", "known_error": "In our tests HSE06 closed several narrow gaps, of up to 0.3 eV, and an optical one of 0.75 eV. A zero can also be false where the real crystal has a lower symmetry."}, "notes": ["The calculation keeps the crystal's symmetry, so it could miss a gap that needs orbitals or charges to order, or atoms to pair."], "structure": {"cell": {"a": 6.848, "b": 11.868, "c": 6.848, "beta": 109.44}, "sites": [["Y", "4i", 0.2467, 0, 0.7535], ["Y", "8j", 0.2466, 0.1644, 0.2472], ["Si", "2a", 0, 0, 0], ["S", "2d", 0, 0.5, 0.5], ["S", "4g", 0, 0.3333, 0], ["S", "4h", 0, 0.1679, 0.5]], "relaxed_in": "r²SCAN", "starting_structure": "a calculated one from the Alexandria database"}, "values": {"band_gap_eV": 0.0}, "ground_state": {"method": "r²SCAN", "program": "dft", "energy_above_hull_meV_per_atom": 0, "band_gap_eV": 0.0, "magnetic_order": "none"}, "run_times": {"this_property": ["HSE06 single point with band energies (12 atoms, 4×4×4 k-mesh, bands at 8 k-points): 26 s on 16 vCPUs (AMD EPYC)."]}}